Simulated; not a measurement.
{"formula": "GeS", "space_group": "P4_2/mnm", "property": "relaxed structure and formation energy", "method": {"name": "r²SCAN", "program": "dft", "known_error": "On compounds other than oxides and halides in our tests, it missed measured formation enthalpies by 0.06 eV per atom and volumes by 1.6% on average. Its competing phases and elements may have used any of our builds. Put on one zero, their energies agreed within 0.13 meV per atom in nine of ten, but about one magnetic run in fifty ended in another state."}, "notes": ["A learned potential took the relaxation's first steps, and DFT finished it. No distortion of lower symmetry was looked for, except any that an order of spins or orbitals brings, so the crystal may be unstable against one.", "The hull is built from a list of measured and predicted phases of these elements, in the same method. Most of those were relaxed by a learned potential and then loosely by DFT, which in a few left the potential's cell as it was.", "The formation energy is relative to diamond Ge and orthorhombic S₈."], "caution": "Some of these results are doubtful; see the notes after them.", "values": {"formation_energy_eV_per_atom": -0.156, "energy_above_hull_meV_per_atom": 146, "cohesive_energy_eV_per_atom": 3.57, "band_gap_eV": 0.21, "gap_is_direct": true, "least_direct_gap_eV": 0.21, "density_g_per_cm3": 4.17, "volume_Å3_per_atom": 20.87, "magnetic_order": "none", "dimensions_of_bonding": 3, "is_polar": false, "nearest_neighbours_Å": {"Ge–S": 2.49}, "neighbours": {"Ge": "6 S (2 at 2.49, 2 at 2.75 and 2 at 3.05 Å)", "S": "6 Ge (2 at 2.49, 2 at 2.75 and 2 at 3.05 Å)"}, "shortest_distances_of_other_pairs_Å": {"Ge–Ge": 3.45}, "lowest_mixture_of_other_formulas": [{"formula": "GeS2", "space_group": "P2_1/c", "share_of_atoms": 0.75, "formation_energy_eV_per_atom": -0.402, "structure_is_from": "the Materials Project"}, {"formula": "Ge", "share_of_atoms": 0.25}], "energy_above_that_mixture_meV_per_atom": 146}, "measured": ["Measured on GeS (Pnma): band gap 1.6 eV.", "Measured on GeS (Pnma): band gap 1.59 eV (single crystal, room-temperature absorption).", "Measured on GeS (Pnma): cohesive energy 715 kJ/mol (heats of formation).", "Measured on GeS (amorphous): density 3.31 g/cm³ (freshly precipitated powder).", "Measured on GeS (amorphous): density 3.31 g/cm³ (red-brown form, specific gravity).", "Measured on GeS (Pnma): formation enthalpy -69 kJ/mol, or -0.358 eV/atom (298 K).", "Measured on GeS (Pnma): formation enthalpy -69 kJ/mol (298 K).", "Measured on GeS (orthorhombic, Pnma): formation enthalpy -69 kJ/mol.", "Measured on GeS (Pnma): smallest direct gap 1.59 eV (single crystal, 295 K, photoreflectance).", "Measured on GeS (Pnma): smallest direct gap 1.6 eV (single crystal, room-temperature absorption).", "Measured on GeS (Pnma): volume 20.48 Å³/atom (diffraction)."], "structure": {"cell": {"a": 5.537, "c": 5.445}, "sites": [["Ge", "4f", 0.2204, 0.2204, 0], ["S", "4g", 0.2288, 0.7712, 0]], "relaxed_in": "r²SCAN", "before_relaxation": {"source": "a calculated one from the Alexandria database", "space_group": "P4_2/mnm", "cell": {"a": 5.523, "c": 5.456}, "sites": [["Ge", "4f", 0.2262, 0.2262, 0], ["S", "4g", 0.2347, 0.7653, 0]]}}, "notes_on_the_results": {"notes": ["With a gap as narrow as this crystal's, r²SCAN can put the wrong valley lowest, as it does in Ge.", "Through its 6 S, Ge shares edges with 12 Ge, and corners with 6 Ge (Ge–S–Ge 163 to 178°).", "Another structure of this formula, a measured one (COD 2107064) in space group Pnma, whose strongest bonds, judged by their lengths, form layers, lies 101 meV per atom below the crystal. That structure has a formation energy of −0.257 eV per atom and 22.2 Å³ per atom, and is listed with 8 atoms in its primitive cell. On its own mesh of k-points, that structure's gap is 1.4 eV in r²SCAN.", "No moments survive from a start with parallel spins.", "The band gap is direct, at A.", "In r²SCAN, a gap as narrow as this crystal's is often half the real one, or less."]}, "run_times": {"relaxation_and_ground_state": ["The learned potential PET-MAD, first guess at the structure, which DFT may not use (8 atoms): 12 s on 4 vCPUs (AMD EPYC).", "r²SCAN single point (8 atoms, 48 k-points, spin-polarised): 7 s on 4 vCPUs (Intel Xeon).", "r²SCAN relaxation, 2 runs (8 atoms, 8 steps): 8 s (48 k-points) and 19 s (250 k-points) on 4 vCPUs.", "r²SCAN single point with band energies, 3 runs (8 atoms, 128 k-points): from 5 s (bands at 3 k-points) to 11 s (bands at 98 k-points) on 4 vCPUs, summing to 22 s.", "Together these used 4.5 vCPU-minutes."]}}